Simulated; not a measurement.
{"formula": "Cs2TlRhF6", "space_group": "Fm-3m", "property": "electric field gradients and quadrupole couplings", "method": {"name": "r²SCAN", "program": "dft", "known_error": "In our tests on 74 crystals, 83 quadrupole couplings of various elements lay typically 10% from the measured ones, and within 25% four times in five, though small ones can be far off."}, "notes": ["The gradients are for atoms at rest. Vzz is the tensor's principal value of largest size.", "Spin–orbit coupling is left out, which can move the gradients at and beside Tl. In our tests it moved some heavy elements' by next to nothing, and Bi's in Bi₂Se₃ by over half.", "The remaining notes are on the crystal's structure and ground state.", "In our tests on compounds of Rh, Ir, Pd, Pt or Au with oxygen or a halogen, the gap in r²SCAN was typically 30 to 50% narrower than HSE06's, which may itself be too wide.", "With spin–orbit coupling a gap in r²SCAN is usually too narrow, so it needn't be nearer the real one than the gap without."], "values": {"sites": {"Cs": {"Vzz_1e21_V_per_m2": 0.0}, "Tl": {"Vzz_1e21_V_per_m2": 0.0}, "Rh": {"Vzz_1e21_V_per_m2": 0.0}, "F": {"Vzz_1e21_V_per_m2": 14.3, "asymmetry": 0.0, "Vzz_axis": "along ⟨100⟩ (towards a neighbouring Rh)"}}}, "structure": {"cell": {"a": 9.228}, "sites": [["Cs", "8c", 0.25, 0.25, 0.25], ["Tl", "4a", 0, 0, 0], ["Rh", "4b", 0.5, 0.5, 0.5], ["F", "24e", 0.2841, 0, 0]], "relaxed_in": "r²SCAN", "starting_structure": "a calculated one from the Materials Project"}, "ground_state": {"method": "r²SCAN", "program": "dft", "energy_above_hull_meV_per_atom": 0, "magnetic_order": "none"}, "notes_on_the_results": {"notes": ["Among the atoms of F, Vzz lies along 3 different directions.", "By Löwdin's projections, F's p orbital along the axis of Vzz holds 1.72 electrons, and the two across it 1.93 each on average. These counts move charge from anions to cations, so they compare only between sites with like neighbours, and to about 0.03 electron. In our tests such counts followed large changes of a gradient, but not always those of about 10%."]}, "run_times": {"this_property": ["r²SCAN single point with electric field gradients (10 atoms, 6×6×6 k-mesh): 8 s on 4 vCPUs (Intel Xeon).", "r²SCAN single point (10 atoms, 6×6×6 k-mesh): 9 s on 4 vCPUs (Intel Xeon).", "Together these used 68 vCPU-seconds."]}}